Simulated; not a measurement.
{"formula": "TlVO3", "space_group": "Pbcm", "property": "refractive index and optical absorption", "method": {"name": "r²SCAN by independent particles, moved to HSE06's gap, without excitons, local fields, phonons or spin–orbit coupling", "program": "dft", "known_error": "In our tests on 54 crystals with direct gaps over 1.2 eV, it missed the refractive index measured below the gap by 3% on average, while Abbe numbers were about a quarter too high, and absorption near the edge was often only half the measured."}, "notes": ["If p, d or f levels of Tl form a band edge, spin–orbit coupling mixes them, which can brighten a weak or forbidden transition, though not one that parity forbids, and can shrink the spread between polarisations.", "The onsets share the error of HSE06's gap. In our tests on 35 oxides of early transition metals to which it gave over 4 eV, HSE06's gap was always wider than the measured one, mostly an edge of absorption, by 1.0 eV on average.", "Coordinates of k are in the reciprocal axes of the conventional cell.", "The remaining notes are on the crystal's structure and ground state.", "In our tests on thirteen oxides of pentavalent V, the gap in r²SCAN was from 13% narrower than the measured one to 30% wider, and more often wider."], "values": {"refractive_index_at_long_wavelengths": 2.14, "electronic_permittivity": 4.56, "refractive_index_at_589_nm": 2.21, "refractive_index_at_589_nm_by_polarisation": {"along a": 2.25, "along b": 2.29, "along c": 2.1}, "birefringence_at_long_wavelengths": 0.177, "birefringence_at_589_nm": 0.194, "abbe_number": 20, "onset_of_direct_absorption_at_1_per_μm_eV": 4.11, "onset_above_band_gap_eV": 0.08, "onset_of_direct_absorption_at_10_per_μm_eV": 4.22, "direct_absorption_at_589_nm_per_μm": 0, "efficiency_of_an_ideal_solar_cell_0.5_μm_thick_by_direct_absorption_percent": 0.0}, "structure": {"cell": {"a": 5.226, "b": 11.092, "c": 5.749}, "sites": [["Tl", "4d", 0.0662, 0.0968, 0.25], ["V", "4d", 0.4658, 0.8342, 0.25], ["O", "4c", 0.4255, 0.25, 0], ["O", "4d", 0.1507, 0.8445, 0.25], ["O", "4d", 0.4116, 0.4697, 0.25]], "relaxed_in": "r²SCAN", "starting_structure": "a calculated one from the Materials Project"}, "ground_state": {"method": "r²SCAN", "program": "dft", "energy_above_hull_meV_per_atom": 2, "magnetic_order": "none"}, "notes_on_the_results": {"notes": ["Every transition is moved up by 0.94 eV, which makes the least direct gap 4.08 eV, as in HSE06. The band gap in HSE06 is 4.03 eV, and without phonons nothing is absorbed between the two.", "The transition across r²SCAN's least direct gap, at a point near k = (0, 0.17, 0), is weak: its Kane energy 2|p|²/m is 0.20 eV, as a mean over polarisations (0.61 along a, 0.00 along b and 0.00 along c). The first transition at that point whose mean Kane energy is 1 eV or more lies 1.97 eV higher.", "Some polarisation reaches 1 per μm at 4.08 eV, and at 4.19 eV all of them do, a spread of 0.10 eV. By axis, it is first reached at 4.08 eV along a, 4.15 eV along b and 4.19 eV along c.", "Up to 11 eV, the mean ε₂, smoothed, has peaks of 6.1 at 6.1 eV and 7.1 at 8.7 eV."]}, "run_times": {"this_property": ["HSE06 single point with band energies (20 atoms, 18 k-points, bands at 10 k-points): 23 s on 16 vCPUs (AMD EPYC).", "r²SCAN single point with independent-particle optics, 2 runs (20 atoms, 48 k-points): 23 s (1 k-point for the optics, 54 empty bands) and 6.7 min (88 empty bands) on 4 vCPUs (AMD EPYC).", "Together these used 35 vCPU-minutes."]}}